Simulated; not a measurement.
{"formula": "TaIr", "space_group": "Pmma", "property": "vacancy", "of": {"defect": "Ta vacancy", "site": ["Ta", "2e", 0.25, 0, 0.054], "charge": 0}, "method": {"name": "r²SCAN supercell, relaxed in a fixed cell", "program": "dft", "known_error": "In 25 pure metals the vacancy's energy was 0.3 eV from the measured one on average and up to 1.1 eV off; no alloy or metallic compound was checked, and of magnetic compounds only two oxides, whose O vacancies were 0.3 and 0.9 eV too high."}, "notes": ["It is in a supercell of 72 atoms that repeats every 9.7 Å.", "In the compound the chemical potential of Ta is at most its element's, and wherever it is lower, the vacancy costs less by as much.", "An element's sites are numbered in the order in which the structure lists them.", "The values leave out spin–orbit coupling.", "The remaining notes are on the crystal's structure and ground state.", "A real form can lie above another if it is made at high pressure or temperature. DFT can also misrank two forms, as r²SCAN puts rutile above anatase, and hcp Co above bcc."], "structure": {"cell": {"a": 13.774, "b": 2.86, "c": 4.828}, "sites": [["Ta", "2e", 0.25, 0, 0.054], ["Ta", "4i", 0.0856, 0, 0.6753], ["Ir", "2f", 0.25, 0.5, 0.5433], ["Ir", "4j", 0.082, 0.5, 0.1769]], "relaxed_in": "r²SCAN", "starting_structure": "a measured one from the Crystallography Open Database"}, "values": {"formation_energy_with_its_atom_put_in_its_element_eV": 2.38, "the_same_with_no_atom_moved_eV": 3.46, "element_as": "bcc Ta (space group Im-3m)", "change_of_net_moment_muB": 0.0}, "ground_state": {"method": "r²SCAN", "program": "dft", "energy_above_hull_meV_per_atom": 10, "magnetic_order": "none"}, "notes_on_the_results": {"notes": ["Of the sites that DFT relaxed, the cheapest is Ta1.", "Relaxing moves the nearest atoms: 8 Ir by 0.01 Å inwards on average; 4 Ta by 0.16 to 0.29 Å inwards.", "A learned potential (PET-OMat) gave DFT its first guesses, and found no other low minimum by pushing the atoms around this vacancy. Also relaxed: Ta2, 0.43 eV higher (its largest move is Ta's 0.14 Å). That comparison is only on the relaxation's coarser k-points.", "The remaining notes are on the crystal's structure and ground state.", "The crystal lies 10 meV per atom above another structure of this formula, one built by analogy in space group Cmcm."]}, "run_times": {"this_property": ["The learned potential PET-OMat, relaxations of a supercell with a vacancy (71 atoms, 2 defect positions): 37 s on 16 vCPUs (AMD EPYC).", "r²SCAN relaxation in a fixed cell, 3 runs (18 k-points): from 1.9 min (72 atoms, 6 steps) to 4.9 min (71 atoms, 8 steps) on 16 vCPUs, summing to 9.0 min.", "r²SCAN single point, 8 runs: from 16 s (12 atoms, 864 k-points) to 5.7 min (71 atoms, 144 k-points) on 16 vCPUs (AMD EPYC), summing to 19 min.", "r²SCAN single point (12 atoms, 108 k-points): 16 s on 4 vCPUs (AMD EPYC).", "Together these used 7.7 vCPU-hours.", "Its runs, timed or not, include those on the perfect crystal, but not any shared ones behind its element's energy."]}}